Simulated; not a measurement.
{"formula": "La2Mg4IrPd", "space_group": "Amm2", "property": "electric field gradients and quadrupole couplings", "method": {"name": "r²SCAN", "program": "our DFT code", "known_error": "These runs use's own PAW data, which differ from the ground state's."}, "notes": ["The gradients are for atoms at rest. Vzz is the tensor's principal value of largest size. A coupling is the size of eQVzz/h, for the isotope's tabulated quadrupole moment Q (Stone, IAEA, INDC(NDS)-0833, 2021). A site's number counts its element's sites in the structure's order.", "Spin–orbit coupling is left out, which can move the gradients at and beside Ir. In our tests it moved some heavy elements' by next to nothing, and Bi's in Bi₂Se₃ by over half."], "caution": "Some of these results are doubtful; see the notes after them.", "values": {"sites": {"La1": {"Vzz_1e21_V_per_m2": 6.9, "asymmetry": 0.78, "isotope": "139La", "quadrupole_coupling_size_MHz": 34.4, "highest_NQR_line_MHz": 6.89}, "La2": {"Vzz_1e21_V_per_m2": 6.18, "asymmetry": 0.14, "isotope": "139La", "quadrupole_coupling_size_MHz": 30.8, "highest_NQR_line_MHz": 6.58}, "Mg1": {"Vzz_1e21_V_per_m2": 0.88, "asymmetry": 0.08, "isotope": "25Mg", "quadrupole_coupling_size_MHz": 4.25, "highest_NQR_line_MHz": 1.27}, "Mg2": {"Vzz_1e21_V_per_m2": -1.34, "asymmetry": 0.23, "isotope": "25Mg", "quadrupole_coupling_size_MHz": 6.47, "highest_NQR_line_MHz": 1.92}, "Ir": {"Vzz_1e21_V_per_m2": -26.6, "asymmetry": 0.98, "isotope": "191Ir", "quadrupole_coupling_size_MHz": 525, "highest_NQR_line_MHz": 302}, "Pd": {"Vzz_1e21_V_per_m2": 11.1, "asymmetry": 0.67, "isotope": "105Pd", "quadrupole_coupling_size_MHz": 178, "highest_NQR_line_MHz": 49.6}}}, "structure": {"cell": {"a": 8.404, "b": 4.247, "c": 10.45}, "sites": [["La", "2a", 0, 0, 0], ["La", "2b", 0.5, 0, 0.1242], ["Mg", "4c", 0.1908, 0, 0.7204], ["Mg", "4c", 0.3012, 0, 0.4076], ["Ir", "2a", 0, 0, 0.2901], ["Pd", "2b", 0.5, 0, 0.8401]], "relaxed_in": "r²SCAN", "starting_structure": "a calculated one from the Open Quantum Materials Database"}, "ground_state": {"method": "r²SCAN", "program": "our DFT code", "energy_above_hull_meV_per_atom": 1, "magnetic_order": "none"}, "notes_on_the_results": {"notes": ["By Löwdin's projections in our DFT code, Ir's d orbitals hold 8.52 electrons, and dxy + dx²−y² − (dxz + dyz)/2 − dz² is −0.06, with z along the axis of Vzz. These counts move charge from anions to cations, so they compare only between sites with like neighbours, and to about 0.03 electron. A positive imbalance makes Vzz more positive, but uneven p orbitals, which aren't counted, often outweigh it.", "The gradient at Pd is what is left of large parts that cancel. In our repeats of gradients over 0.3 × 10²¹ V/m² that passed our other checks, our DFT code's and VASP's sizes differed by over a quarter at 3 of 36 sites of Pd.", "The gradient at Ir is less sure than the known error says.", "At La1, La2, Mg1, Mg2 and Pd, a coarser mesh of k-points may change the gradient by up to a quarter, or by 0.04 × 10²¹ V/m² where it is small.", "Where the asymmetry is near 1, Vzz's sign and axis say little."]}, "run_times": {"this_property": ["Our DFT code, r²SCAN single point with electric field gradients (8 atoms, 2,160 k-points): 2.3 min on 4 vCPUs (Intel Xeon).", "Our DFT code, r²SCAN single point with electric field gradients on a coarser k-mesh as a check (8 atoms, 1,024 k-points): 3.0 min on 4 vCPUs (Intel Xeon).", "Our DFT code, r²SCAN single point (8 atoms, 480 k-points): 38 s on 4 vCPUs (AMD EPYC).", "Together these used 24 vCPU-minutes."]}}